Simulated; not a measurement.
{"formula": "Au2AsTe", "space_group": "Cm", "property": "electric field gradients and quadrupole couplings", "method": {"name": "r²SCAN+rVV10", "program": "dft", "known_error": "These runs use's own PAW data, which differ from the ground state's."}, "notes": ["The gradients are for atoms at rest. Vzz is the tensor's principal value of largest size. A coupling is the size of eQVzz/h, for the isotope's tabulated quadrupole moment Q (Stone, IAEA, INDC(NDS)-0833, 2021). A site's number counts its element's sites in the structure's order.", "Spin–orbit coupling is left out, which can move the gradients at and beside Au and Te. In our tests it moved some heavy elements' by next to nothing, and Bi's in Bi₂Se₃ by over half."], "caution": "Some of these results are doubtful; see the notes after them.", "structure": {"cell": {"a": 7.815, "b": 4.171, "c": 6.46, "beta": 116.73}, "sites": [["Au", "2a", 0, 0, 0], ["Au", "2a", 0.2796, 0, 0.7646], ["As", "2a", 0.606, 0, 0.5795], ["Te", "2a", 0.7108, 0, 0.2457]], "relaxed_in": "r²SCAN+rVV10", "starting_structure": "a calculated one from the Alexandria database"}, "values": {"sites": {"Au1": {"Vzz_1e21_V_per_m2": 26.4, "asymmetry": 0.55, "Vzz_axis": "at 89° to its shortest bond (to Te)", "isotope": "197Au", "quadrupole_coupling_size_MHz": 349, "highest_NQR_line_MHz": 183}, "Au2": {"Vzz_1e21_V_per_m2": -31.4, "asymmetry": 0.73, "Vzz_axis": "along b", "isotope": "197Au", "quadrupole_coupling_size_MHz": 415, "highest_NQR_line_MHz": 225}, "As": {"Vzz_1e21_V_per_m2": 13.2, "asymmetry": 0.13, "isotope": "75As", "quadrupole_coupling_size_MHz": 99.3, "highest_NQR_line_MHz": 49.8}, "Te": {"Vzz_1e21_V_per_m2": 21.7, "asymmetry": 0.76}}}, "ground_state": {"method": "r²SCAN+rVV10", "program": "dft", "energy_above_hull_meV_per_atom": 87, "magnetic_order": "none"}, "notes_on_the_results": {"notes": ["By Löwdin's projections in the DFT code, Au1's d orbitals hold 9.68 electrons, and dxy + dx²−y² − (dxz + dyz)/2 − dz² is −0.15, with z along the axis of Vzz; Au2's d orbitals hold 9.62 electrons, and dxy + dx²−y² − (dxz + dyz)/2 − dz² is +0.14, with z along the axis of Vzz. These counts move charge from anions to cations, so they compare only between sites with like neighbours, and to about 0.03 electron. A positive imbalance makes Vzz more positive, but uneven p orbitals, which aren't counted, often outweigh it.", "The gradient at Au1 and Au2 is less sure than the known error says. Those of linear gold(I) were 11 to 38% too small, and those of square-planar gold(III) up to 1.9 mm/s off, most of all where the measured one is near zero.", "At As and Te, a coarser mesh of k-points may change the gradient by up to a quarter, or by 0.04 × 10²¹ V/m² where it is small."]}, "run_times": {"this_property": ["r²SCAN+rVV10 single point with electric field gradients (4 atoms, 10,800 k-points): 2.5 min on 16 vCPUs (Intel Xeon).", "r²SCAN+rVV10 single point with electric field gradients on a coarser k-mesh as a check (4 atoms, 4,224 k-points): 86 s on 4 vCPUs (Intel Xeon).", "r²SCAN+rVV10 single point (4 atoms, 2,268 k-points): 31 s on 16 vCPUs (AMD EPYC).", "Together these used 53 vCPU-minutes."]}}